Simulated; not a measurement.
{"material": "amorphous Sb₇Ge₅Se₈₈", "family": "selector and phase-change alloys", "design": {"base": "Se", "second": "Sb", "second_percent": 7, "third": "Ge", "third_percent": 5, "fourth": null, "fourth_percent": 0}, "nominal_atomic_percent": {"Ge": 5.0, "Sb": 7.0, "Se": 88.0}, "method": "One cell of this glass, which learned potentials quenched from the melt and DFT then relaxed. One cell's values scatter about the glass's. The melts were cooled under a load, which was chosen to bring six trial glasses near their measured densities. So fast a quench leaves more disorder than a real glass has, and the composition may really crystallise or unmix. VASP then calculated the cells in r²SCAN+rVV10 at one k-point, without spin. A cell counts as relaxed if no force is over 0.15 eV/Å. A learned potential proposes how the ions follow a strain or a field, and directions in which it slides are pinned. That can leave one cell's modulus a fifth too high. The moduli are Voigt's averages, an upper bound. Neighbours are counted within 0.4 Å of the sum of their covalent radii but not across four-membered rings, and their means are over the atoms. The mean bond length averages each kind of bond's median. The formation energy is from the elements' crystals and molecules, whose runs had their own cutoff and k-meshes, with no correction. The electrons' responses are plain r²SCAN's. The spectrum is of independent electrons on a finer mesh, with the empty bands raised by HSE06's shift. Tauc's line is fitted where α is 100,000 to 400,000 per cm. The index is at 1550 nm, from that spectrum alone. The index leaves out the defects' absorption, below the Tauc gap or under 0.25 eV in r²SCAN. A nearly gapless cell's index can be a fifth from the others'.", "check_against_measurements": {"summary": "Against measurements on chalcogenide films and glasses, this method's mean error, and its root-mean-square error in a change, were: density 3% low and 4% (32 cases, and 1 with no value); Young's modulus 14% low and 20% (32 cases); index 7% high and 11% (18 cases); dielectric constant κ 4% high and 24% (8 cases, and 2 with no value); Tauc gap 22% low and 29% (27 cases). Over amorphous materials of all sorts, they were 1% high and 2% for 50 bond lengths, and 1% high and 13% for 53 coordination numbers. Between like materials the Tauc gap did no better than predicting no change. There were too few cases to judge dielectric constant κ. No formation energy or thermal conductivity was compared.", "properties": {"density": {"bar": "met", "least_change_taken_as_resolved": "10%"}, "Young's modulus": {"bar": "missed, with an error in a change of 20%, against a bar of 13% and 44% for predicting no change", "least_change_taken_as_resolved": "22%"}, "refractive index": {"bar": "missed, with an error in a change of 11%, against a bar of 3.5% and 22% for predicting no change", "least_change_taken_as_resolved": "13%"}, "mean bond length": {"bar": "missed, with an error in a change of 2.7% among films, against a bar of 2% and 22% for predicting no change", "least_change_taken_as_resolved": "4%"}, "mean coordination number": {"bar": "missed, with an error in a change of 13% (15% among films), against a bar of 10% and 69% for predicting no change", "least_change_taken_as_resolved": "17%"}}, "failed": {"Tauc gap, between like materials": "an error in a change of 29%, against a bar of 9% and 24% for predicting no change"}}, "atoms_in_the_cell": {"Ge": 5, "Sb": 8, "Se": 91}, "density_g_per_cm3": 4.431, "youngs_modulus_gpa": 13.017, "mean_coordination": 2.231, "mean_bond_length_angstrom": 2.427, "formation_energy_ev_per_atom": 0.013, "refractive_index": 2.908, "tauc_gap_ev": 1.101, "bulk_modulus_gpa": 11.295, "shear_modulus_gpa": 4.976, "hse06_gap_between_levels_at_gamma_ev": 0.537, "failures": ["It gave no response to a field. Its ε∞ was very uneven or far too large, as a level in the gap can make it, and is left out."], "structure_from_the_learned_potential": {"cubic_cell_side_angstrom": 14.85, "positions_angstrom": {"Ge": [[11.003, 2.836, 3.538], [7.768, 3.497, 7.914], [2.69, 12.594, 10.292], [14.375, 2.004, 3.633], [12.498, 7.527, 4.901]], "Sb": [[2.325, 13.331, 14.06], [13.092, 3.792, 9.662], [0.411, 8.531, 2.381], [2.491, 0.0, 3.642], [10.197, 6.321, 9.699], [0.996, 1.632, 9.44], [3.156, 11.949, 6.873], [7.042, 12.048, 4.138]], "Se": [[7.946, 12.559, 7.218], [10.786, 4.993, 2.531], [7.656, 3.805, 2.339], [7.368, 13.118, 9.518], [3.266, 6.578, 3.535], [11.155, 12.325, 6.977], [13.878, 14.423, 12.213], [0.856, 11.63, 2.5], [6.943, 12.391, 1.539], [5.266, 3.843, 5.143], [11.043, 13.308, 10.452], [7.341, 4.191, 0.071], [5.554, 6.808, 3.649], [11.569, 1.65, 1.561], [1.842, 4.849, 0.457], [1.535, 13.559, 8.48], [2.732, 0.55, 1.175], [6.075, 2.274, 6.75], [4.667, 4.387, 9.632], [12.497, 1.419, 12.608], [1.587, 3.165, 3.961], [0.692, 9.597, 7.041], [11.283, 8.573, 12.767], [0.347, 0.089, 14.156], [6.934, 4.111, 10.095], [9.382, 13.681, 12.087], [8.271, 5.584, 6.824], [8.063, 8.919, 10.914], [7.829, 9.251, 3.075], [4.827, 7.536, 11.885], [10.909, 13.407, 3.37], [12.682, 2.637, 5.169], [11.202, 8.449, 1.342], [0.937, 4.269, 9.194], [14.339, 6.076, 5.12], [5.885, 0.916, 0.002], [14.687, 5.882, 14.438], [3.264, 4.317, 13.564], [1.307, 11.134, 0.256], [6.728, 6.976, 7.981], [12.229, 7.358, 11.041], [10.59, 7.037, 14.448], [14.727, 14.561, 3.958], [9.474, 10.076, 1.562], [1.004, 6.426, 11.444], [13.711, 2.6, 1.415], [14.058, 10.573, 8.664], [4.76, 14.023, 6.662], [0.47, 7.838, 13.393], [9.624, 0.745, 6.276], [4.857, 10.684, 14.026], [4.064, 11.028, 9.162], [13.477, 12.481, 7.484], [10.45, 14.086, 14.097], [5.515, 2.892, 3.046], [11.682, 8.254, 6.987], [2.933, 12.237, 3.437], [11.355, 11.945, 14.774], [7.077, 14.758, 1.755], [2.123, 1.556, 7.099], [14.527, 6.045, 2.764], [13.272, 9.48, 3.762], [8.94, 1.977, 4.403], [0.833, 7.482, 7.924], [9.582, 9.99, 9.346], [7.165, 10.369, 7.079], [13.341, 1.412, 8.693], [1.351, 3.657, 6.301], [7.627, 2.108, 13.809], [11.322, 10.985, 10.552], [10.695, 11.53, 4.817], [3.594, 9.491, 12.466], [10.286, 3.949, 10.615], [4.676, 6.002, 7.788], [13.904, 3.218, 12.071], [9.842, 2.315, 8.08], [8.25, 10.076, 12.891], [6.928, 0.517, 9.662], [1.223, 11.813, 11.941], [2.271, 8.622, 4.225], [12.512, 12.824, 1.763], [5.336, 10.413, 5.529], [12.168, 6.077, 7.978], [3.948, 14.28, 11.494], [5.463, 14.149, 4.425], [2.191, 7.659, 9.909], [6.565, 11.725, 12.798], [4.922, 6.027, 13.655], [4.569, 0.769, 9.677], [6.225, 8.07, 1.749], [10.452, 6.403, 4.362]]}}, "structure_relaxed_by_dft": {"cubic_cell_side_angstrom": 14.727, "positions_angstrom": {"Ge": [[10.893, 2.839, 3.56], [7.464, 3.605, 7.745], [2.467, 12.682, 10.364], [14.271, 2.006, 3.661], [12.347, 7.576, 5.025]], "Sb": [[2.233, 13.218, 14.046], [12.868, 3.969, 9.887], [0.472, 8.467, 2.563], [2.587, 0.068, 3.658], [9.961, 6.397, 9.896], [0.87, 1.587, 9.509], [3.101, 11.898, 6.78], [6.938, 11.71, 4.076]], "Se": [[7.896, 12.25, 7.203], [10.716, 5.039, 2.604], [7.665, 3.738, 2.21], [7.449, 13.018, 9.411], [3.226, 6.513, 2.864], [11.093, 11.998, 6.712], [13.793, 14.402, 12.173], [0.925, 11.511, 2.648], [7.196, 12.161, 1.526], [5.019, 3.794, 4.832], [11.142, 13.264, 10.281], [7.436, 4.064, 14.647], [5.534, 6.436, 2.756], [11.448, 1.761, 1.513], [1.988, 4.272, 0.464], [1.184, 13.763, 8.682], [2.823, 0.652, 1.211], [5.837, 2.345, 6.52], [4.321, 4.177, 9.496], [12.314, 1.454, 12.61], [1.634, 3.151, 3.945], [1.003, 9.355, 6.88], [12.168, 8.344, 12.692], [0.351, 0.189, 14.152], [6.569, 4.026, 9.973], [9.435, 13.584, 11.889], [7.726, 5.796, 6.762], [8.414, 8.889, 11.43], [7.847, 8.927, 2.603], [4.841, 7.404, 11.748], [10.845, 13.304, 3.194], [12.541, 2.526, 5.21], [11.521, 8.256, 1.326], [0.702, 4.682, 9.099], [14.058, 5.99, 5.363], [6.086, 0.716, 14.538], [0.055, 5.712, 14.661], [3.117, 4.151, 13.191], [1.207, 11.006, 0.366], [6.314, 6.983, 8.255], [12.388, 7.13, 10.737], [11.277, 6.785, 14.252], [14.687, 14.437, 3.909], [9.675, 9.79, 1.347], [0.977, 6.189, 11.309], [13.614, 2.67, 1.454], [14.429, 10.784, 8.197], [4.83, 13.881, 6.595], [1.042, 7.473, 13.568], [9.369, 0.754, 6.276], [4.558, 10.624, 13.769], [3.884, 11.202, 9.18], [13.418, 12.342, 6.754], [10.409, 13.9, 13.973], [5.505, 2.74, 2.821], [11.485, 8.314, 7.12], [3.034, 12.129, 3.427], [11.548, 11.85, 14.538], [7.205, 14.531, 1.684], [1.995, 1.63, 7.166], [14.418, 5.989, 2.962], [13.201, 9.486, 3.922], [8.812, 1.89, 4.296], [0.619, 7.064, 7.842], [9.522, 10.051, 9.674], [6.809, 10.163, 7.206], [13.081, 1.626, 8.816], [1.496, 3.771, 6.24], [7.858, 1.95, 13.627], [11.526, 10.967, 10.515], [10.422, 11.379, 4.517], [3.459, 9.285, 12.184], [10.116, 3.98, 10.61], [4.196, 6.162, 8.009], [13.602, 3.402, 12.337], [9.597, 2.453, 7.892], [8.075, 10.406, 13.151], [6.811, 0.53, 9.535], [1.057, 11.725, 11.972], [2.437, 8.286, 4.297], [12.588, 12.802, 1.684], [4.973, 10.212, 5.678], [11.44, 6.015, 7.796], [3.808, 14.324, 11.531], [5.707, 14.006, 4.401], [1.166, 8.113, 9.982], [6.218, 11.716, 12.539], [4.851, 5.804, 13.437], [4.462, 0.625, 9.485], [6.347, 7.876, 1.064], [10.289, 6.525, 4.353]]}}, "run_times": ["melt and quench on a learned NEP in LAMMPS, and an anneal on PET-MAD-S 1.6, 6 runs (97 to 104 atoms): 882 to 1,382 s each on 4 vCPUs (AMD EPYC).", "r²SCAN+rVV10 relaxation in VASP, 6 runs (97 to 104 atoms): 542 to 2,393 s each on 16 vCPUs (AMD EPYC, Intel Xeon).", "r²SCAN response to a field in VASP, 4 runs (97 to 104 atoms): 2,072 to 5,077 s each on 16 vCPUs (AMD EPYC, Intel Xeon).", "r²SCAN+rVV10 force constants in VASP, 4 runs (97 to 104 atoms): 434 to 971 s each on 16 vCPUs (AMD EPYC, Intel Xeon).", "r²SCAN+rVV10 elastic constants in VASP, 6 runs (97 to 104 atoms): 544 to 1,499 s each on 16 vCPUs (AMD EPYC).", "HSE06 levels in VASP, 4 runs (97 to 104 atoms): 163 to 305 s each on 16 vCPUs (AMD EPYC, Intel Xeon).", "r²SCAN optical spectrum in VASP, 4 runs (97 to 104 atoms): 658 to 879 s each on 16 vCPUs (AMD EPYC)."]}